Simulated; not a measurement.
{"formula": "MgGaBi", "space_group": "Pnma", "property": "Bader charges", "method": {"name": "r²SCAN+rVV10, with Bader's analysis of the density", "program": "our DFT code", "known_error": "In our tests on over 100 crystals, our DFT code's and VASP's mean charges of an element differed by 0.01 e in the median, and by about 0.3 e at most, in perchlorates, where our DFT code's match a calculation with all the electrons."}, "notes": ["A Bader charge is not an oxidation state: in a salt it's usually smaller, and in an alloy it also counts how the atoms share the space.", "Our own script averages the atoms' charges, and gives any maximum of the density on a bond between two like atoms of a non-metal or metalloid to those atoms.", "Electrons between the atoms, as in an electride, count as an atom's unless the density has a maximum there.", "The values leave out spin–orbit coupling."], "structure": {"cell": {"a": 7.76, "b": 4.826, "c": 8.148}, "sites": [["Mg", "4c", 0.12, 0.25, 0.0671], ["Ga", "4c", 0.0071, 0.25, 0.7056], ["Bi", "4c", 0.2282, 0.25, 0.4118]], "relaxed_in": "r²SCAN+rVV10", "starting_structure": "a calculated one from the Alexandria database"}, "values": {"mean_charges_e": {"Mg": 1.51, "Ga": -0.07, "Bi": -1.43}, "mean_basin_volumes_Å3": {"Mg": 7.8, "Ga": 25.2, "Bi": 43.3}}, "ground_state": {"method": "r²SCAN+rVV10", "program": "our DFT code", "energy_above_hull_meV_per_atom": 140, "magnetic_order": "none"}, "run_times": {"this_property": ["Our DFT code, r²SCAN+rVV10 single point with Bader charges (12 atoms, 300 k-points): 8 s on 16 vCPUs (AMD EPYC)."]}}